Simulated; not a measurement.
{"formula": "PdAgAu2", "space_group": "P4/mmm", "property": "Mössbauer parameters", "of": {"nucleus": "197Au"}, "method": {"name": "r²SCAN", "program": "dft", "known_error": "Those of linear gold(I) were 11 to 38% too small, and those of square-planar gold(III) up to 1.9 mm/s off, most of all where the measured one is near zero."}, "notes": ["Spin–orbit coupling is left out, which can move the gradients at and beside Au. In our tests it moved some heavy elements' by next to nothing, and Bi's in Bi₂Se₃ by over half."], "caution": "The crystal's structure or ground state is in some doubt; see the notes after the results.", "structure": {"cell": {"a": 2.896, "c": 7.984}, "sites": [["Pd", "1a", 0, 0, 0], ["Ag", "1b", 0, 0, 0.5], ["Au", "2h", 0.5, 0.5, 0.2427]], "relaxed_in": "r²SCAN", "starting_structure": "a calculated one from the Alexandria database"}, "values": {"sites": {"Au": {"isomer_shift_mm_per_s": null, "quadrupole_splitting_mm_per_s": 0.34, "Vzz_1e21_V_per_m2": 3.22, "asymmetry": 0, "Vzz_axis": "along c"}}}, "ground_state": {"method": "r²SCAN", "program": "dft", "energy_above_hull_meV_per_atom": 15, "magnetic_order": "none"}, "notes_on_the_results": {"notes": ["The parameters are for atoms at rest. Velocities are for the γ ray of 77.3 keV. The splitting has the sign of eQVzz, for the ground level's tabulated quadrupole moment Q of +547 mb (Stone, IAEA, INDC(NDS)-0833, 2021).", "At Au the isomer shift comes out as +0.43 mm/s.", "By Löwdin's projections in the DFT code, Au's d orbitals hold 9.77 electrons, and dxy + dx²−y² − (dxz + dyz)/2 − dz² is −0.01, with z along the axis of Vzz. These counts move charge from anions to cations, so they compare only between sites with like neighbours, and to about 0.03 electron. A positive imbalance makes Vzz more positive, but uneven p orbitals, which aren't counted, often outweigh it.", "The isomer shift is against a source in Pt, from the density at the nucleus by a straight line that is fitted to the measured shifts of 12 sites. It misses those by nearly a fifth of their range, so the shift isn't given as a value.", "The remaining notes are on the crystal's structure and ground state.", "The crystal lies 15 meV per atom above another structure of this formula, one from Alexandria in space group P4/mmm too but with its atoms arranged differently."]}, "run_times": {"this_property": ["r²SCAN single point with electric field gradients (4 atoms, 14,580 k-points): 2.4 min on 4 vCPUs (Intel Xeon).", "r²SCAN single point with electric field gradients on a coarser k-mesh as a check (4 atoms, 5,488 k-points): 34 s on 4 vCPUs (Intel Xeon).", "r²SCAN single point (4 atoms, 3,072 k-points): 31 s on 4 vCPUs (Intel Xeon).", "Together these used 14 vCPU-minutes."]}}